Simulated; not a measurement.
{"formula": "WSe2", "space_group": "P6_3/mmc", "property": "the phonon spectrum, its stability, and the vibrational entropy and zero-point energy", "method": {"name": "harmonic phonons, starting from the crystal as relaxed in r²SCAN+rVV10", "program": "dft", "settings": {"functional": "PBEsol"}, "run_in": "PBEsol", "as_run": ["The crystal was first relaxed again in that method, from 20.67 to 20.42 Å³ per atom. That method has no dispersion forces, so the low modes that move whole layers, chains or molecules are unsure.", "The LO–TO splitting is from Born charges and ε∞ found by perturbation theory with PBEsol."], "by_quantity": ["standard entropy: PBEsol, harmonic, at 298 K, on the crystal relaxed again in that", "heat capacity: PBEsol, harmonic, at constant volume, at 298 K, on the crystal relaxed again in that", "highest phonon at Γ without LO–TO splitting: PBEsol, harmonic, on the crystal relaxed again in that"], "in_general": "Force constants come from frozen waves, after relaxing the crystal again if the functional is another, and the LO–TO splitting from Born charges. Anharmonicity is left out, so a structure that heat keeps stable can have imaginary modes. Soft modes depend strongly on the cell, and therefore on the functional. Nine in ten simple crystals' entropies lie within 6% of measured ones (76 tests; CRC Handbook; Robie and Hemingway, 1995). The DFT code gives the forces and Born charges. Our own scripts find the force constants and frequencies at the calculated wavevectors. phonopy interpolates between them, and the scripts sum over its modes."}, "notes": ["Dispersion: every mode's frequency in cm⁻¹ along three lines from Γ, in the reciprocal axes of the conventional cell, up to the wave that doubles the primitive cell. A point with * is interpolated. At ζ = 0 the modes have the field of a long wave along that line."], "caution": "Some of these results are doubtful; see the notes after them.", "values": {"has_no_imaginary_phonon_by_PBEsol": true, "lowest_optical_phonon_at_Γ_(negative_if_imaginary)_by_PBEsol_in_cm⁻¹": 19, "highest_phonon_at_Γ_without_the_LO_shift_by_PBEsol_in_cm⁻¹": 306, "lowest_phonon_among_the_waves_that_double_the_cell_(negative_if_imaginary)_by_PBEsol_in_cm⁻¹": 14, "most_imaginary_phonon_(negative_or_0_if_there_is_none)_by_PBEsol_in_cm⁻¹": 0, "top_of_the_phonon_spectrum_by_PBEsol_in_cm⁻¹": 306, "mean_phonon_frequency_by_PBEsol_in_cm⁻¹": 188, "ratio_of_the_lowest_phonon_gap's_upper_edge_to_its_lower_(1_if_there_is_no_gap)_by_PBEsol": 1.23, "zero-point_energy_by_PBEsol_in_meV_per_atom": 34.9, "vibrational_entropy_at_298_K_by_PBEsol_in_J/(K·mol_of_atoms)": 30.8, "harmonic_heat_capacity_at_298_K_by_PBEsol_in_J/(K·mol_of_atoms)": 23.1}, "structure": {"cell": {"a": 3.3, "c": 13.149}, "sites": [["W", "2c", "1/3", "2/3", 0.25], ["Se", "4f", "1/3", "2/3", 0.6233]], "relaxed_in": "r²SCAN+rVV10", "starting_structure": "a measured one from the Crystallography Open Database"}, "notes_on_the_results": {"notes": ["Harmonic phonons with PBEsol, by frozen waves at 8 distinct wavevectors, interpolated by phonopy from a superlattice that is at least 13 Å across. The crystal was first relaxed again in that method, from 20.67 to 20.42 Å³ per atom. That method has no dispersion forces, so the low modes that move whole layers, chains or molecules are unsure. The LO–TO splitting is from Born charges and ε∞ found by perturbation theory with PBEsol.", "Structure in PBEsol: {\"group\": \"P6_3/mmc\", \"cell\": {\"a\": 3.271, \"c\": 13.224}, \"sites\": [[\"W\", \"2c\", \"1/3\", \"2/3\", 0.25], [\"Se\", \"4f\", \"1/3\", \"2/3\", 0.6234]]} Neighbours: W has 6 Se at 2.52 Å and 6 W at 3.27 Å [WSe₆ trigonal prism]. Se has 3 W at 2.52 Å.", "Stability: no mode is imaginary at the wavevectors that were calculated, and the interpolation finds none between them, though it can miss a weak instability to a uniform strain.", "At Γ the optical modes are at 19 (×2), 27, 173 (×2), 174 (×2), 246 (×2), 246 (×2), 247, 248, 305 and 306 cm⁻¹. That is without the field of a longitudinal wave, which raises no mode above the highest. No mode elsewhere is higher.", "On the zone's boundary, where a wave doubles the cell, the lowest mode at each point is 14 cm⁻¹ at A, 97 cm⁻¹ at M and 98 cm⁻¹ at L. The softest has 54% of its kinetic energy on W and 46% on Se, and moves the atoms mostly perpendicular to c.", "Branches, with each element's share of their kinetic energy: 6 from 0 to 141 cm⁻¹ (56% W, 44% Se); 12 from 173 to 306 cm⁻¹ (78% Se, 22% W). The gap between them is 32 cm⁻¹ wide, and the frequency of its upper edge is 1.23 times that of its lower edge.", "The mean frequency is 188 cm⁻¹. By element it is 168 for W and 198 for Se. At 298 K the root-mean-square displacement along one axis, averaged over all directions, is 0.070 Å for W and 0.078 Å for Se.", "The zero-point energy is 34.9 meV per atom, and the vibrational free energy, with it, is −12 meV per atom at 298 K, −138 at 600 K and −363 at 1000 K. At 298 K the entropy is 30.8 and the heat capacity at constant volume 23.1 J/(K·mol of atoms), which is 93% of 3R. These leave out anharmonicity and thermal expansion.", "Along (ζ, 0, 0), ζ = 0: 0 (×3), 19 (×2), 27, 173 (×2), 174 (×2), 246 (×2), 246, 247, 248 (×2), 305, 306; ζ = 1/8*: 27, 31, 42, 46, 65, 66, 176, 177, 185, 185, 233, 234, 245, 245, 256, 258, 298, 298; ζ = 1/4: 63, 67, 75, 77, 110, 112, 183, 184, 204, 206, 221, 222, 243, 243, 263, 264, 280, 280; ζ = 3/8*: 92, 94, 101, 106, 126, 128, 188, 189, 213, 217, 222, 223, 241, 241, 262, 263, 264, 265; ζ = 1/2: 97, 99, 119, 123, 126, 128, 190, 191, 211, 215, 226, 227, 240, 240, 258, 258, 264, 265.", "Along (ζ, ζ, 0), ζ = 0: as above; ζ = 1/6*: 74, 78, 92, 94, 112, 114, 188, 189, 207, 210, 218, 219, 245 (×2), 262, 263, 273, 273; ζ = 1/4: 108, 110, 111, 114, 125, 126, 202, 203, 211, 214, 216, 217, 248, 248, 256 (×2), 260, 260; ζ = 1/3*: 101 (×2), 125 (×2), 140, 141, 207 (×2), 213 (×3), 214, 250 (×2), 251, 252, 257 (×2); ζ = 1/2: 97, 99, 119, 123, 126, 128, 190, 191, 211, 215, 226, 227, 240, 240, 258, 258, 264, 265.", "Along (0, 0, ζ), ζ = 0: 0 (×3), 19 (×2), 27, 173 (×2), 174 (×2), 246 (×2), 246 (×2), 247, 248, 306, 306; ζ = 1/8*: 4 (×2), 5, 19 (×2), 26, 173 (×2), 174 (×2), 246 (×2), 246 (×2), 247, 248, 306, 306; ζ = 1/4*: 7 (×2), 10, 18 (×2), 25, 173 (×2), 174 (×2), 246 (×4), 247, 248, 306, 306; ζ = 3/8*: 11 (×2), 15, 16 (×2), 22, 173 (×2), 173 (×2), 246 (×4), 247, 247, 306, 306; ζ = 1/2: 14 (×4), 19 (×2), 173 (×4), 246 (×4), 247 (×2), 306 (×2)."], "on_the_method": {"caveats": ["Harmonic phonons with PBEsol, by frozen waves at 8 distinct wavevectors, interpolated by phonopy from a superlattice that is at least 13 Å across. The crystal was first relaxed again in that method, from 20.67 to 20.42 Å³ per atom. That method has no dispersion forces, so the low modes that move whole layers, chains or molecules are unsure."]}}, "run_times": {"this_calculation": ["PBEsol single point, 6 runs (6 atoms): from 3 s (98 k-points) to 24 s (576 k-points) on 4 vCPUs (AMD EPYC), summing to 99 s.", "PBEsol single point, 20 runs: from 18 s (12 atoms, 288 k-points) to 1.9 min (24 atoms, 144 k-points) on 16 vCPUs, summing to 17 min.", "PBEsol relaxation, 2 runs (6 atoms): 6 s (98 k-points, 7 steps) and 6 s (432 k-points, 4 steps) on 4 vCPUs (AMD EPYC).", "PBEsol single point with band energies, 3 runs (6 atoms, 98 k-points): from 3 s (bands at 27 k-points) to 6 s (bands at 79 k-points) on 4 vCPUs (AMD EPYC), summing to 12 s.", "PBEsol DFPT permittivity and Born charges with their ground state (6 atoms, 128 k-points, 363-point k-mesh for the density and further k-points of its own for the field's response): 23 s on 4 vCPUs (AMD EPYC).", "phonopy, phonon spectrum and thermal properties from given force constants (6 atoms): 3 s on 4 vCPUs (Intel Xeon).", "phonopy, phonon dispersion from given force constants (6 atoms): 3 s on 4 vCPUs (Intel Xeon).", "Together these used 4.6 vCPU-hours."]}}